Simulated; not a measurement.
{"formula": "Ag2ZnSiO4", "space_group": "I-4", "property": "infrared spectrum", "method": {"name": "r²SCAN, from the harmonic vibrations at Γ and the Born charges", "program": "dft", "known_error": "In our tests of r²SCAN on 200 measured infrared and Raman lines of 41 crystals, half of the frequencies were within 1.6% and nine in ten within 7%, soft ones worst, but no intensity was compared with a measurement."}, "notes": ["By symmetry, the optical modes are 3A, seen in Raman spectra alone; and 6B + 6E, seen in both Raman and infrared spectra.", "Only a few kinds of bond are examined in naming a mode's motion, so it may also stretch others.", "The lines are at their harmonic, transverse frequencies. Stability away from Γ wasn't calculated. Intensities are areas, averaged over directions and for a mole of the formula as it's written. A relative one has the largest as 100, and is null where symmetry forbids the line. Brackets give the direction of the field that is absorbed. Only the main shares of the kinetic energy are given.", "The remaining notes are on the crystal's structure and ground state.", "r²SCAN puts Cu's and Ag's filled d levels too high, so such a compound's gap is typically 0.8 to 1.5 eV too narrow, and can close."], "structure": {"cell": {"a": 4.996, "c": 8.272}, "sites": [["Ag", "2a", 0, 0, 0], ["Ag", "2c", 0, 0.5, 0.25], ["Zn", "2b", 0, 0, 0.5], ["Si", "2d", 0, 0.5, 0.75], ["O", "8g", 0.1519, 0.2773, 0.6376]], "relaxed_in": "r²SCAN", "starting_structure": "a calculated one from the Alexandria database"}, "values": {"infrared_active_lines": 12, "strongest_line_cm-1": 885, "its_intensity_km_per_mol": 1696, "total_intensity_km_per_mol": 4372, "highest_polar_longitudinal_frequency_cm-1": 947, "lines": [{"frequency_cm-1": 47, "symmetry": "E (⊥ c)", "relative_intensity": 0, "raman_active": true, "kinetic_energy": "Ag 84%"}, {"frequency_cm-1": 47, "symmetry": "B (∥ c)", "relative_intensity": 0, "raman_active": true, "kinetic_energy": "Ag 86%"}, {"frequency_cm-1": 75, "symmetry": "B (∥ c)", "relative_intensity": 1, "raman_active": true, "kinetic_energy": "Ag 54%, Zn 26%"}, {"frequency_cm-1": 130, "symmetry": "E (⊥ c)", "relative_intensity": 3, "raman_active": true, "kinetic_energy": "Ag 41%, Zn 40%"}, {"frequency_cm-1": 200, "symmetry": "E (⊥ c)", "relative_intensity": 20, "raman_active": true, "kinetic_energy": "O 67%"}, {"frequency_cm-1": 235, "symmetry": "B (∥ c)", "relative_intensity": 20, "raman_active": true, "kinetic_energy": "O 47%, Zn 45%"}, {"frequency_cm-1": 296, "symmetry": "E (⊥ c)", "relative_intensity": 18, "raman_active": true, "kinetic_energy": "O 62%, Zn 22%"}, {"frequency_cm-1": 354, "symmetry": "A", "relative_intensity": null, "raman_active": true, "kinetic_energy": "O 100%", "motion": "bends SiO₄ groups"}, {"frequency_cm-1": 420, "symmetry": "A", "relative_intensity": null, "raman_active": true, "kinetic_energy": "O 100%", "motion": "turns SiO₄ groups"}, {"frequency_cm-1": 442, "symmetry": "B (∥ c)", "relative_intensity": 7, "raman_active": true, "kinetic_energy": "O 78%, Si 22%", "motion": "bends SiO₄ groups"}, {"frequency_cm-1": 480, "symmetry": "B (∥ c)", "relative_intensity": 0, "raman_active": true, "kinetic_energy": "O 77%, Si 15%", "motion": "bends SiO₄ groups"}, {"frequency_cm-1": 519, "symmetry": "E (⊥ c)", "relative_intensity": 39, "raman_active": true, "kinetic_energy": "O 69%, Si 26%", "motion": "bends SiO₄ groups"}, {"frequency_cm-1": 854, "symmetry": "A", "relative_intensity": null, "raman_active": true, "kinetic_energy": "O 100%", "motion": "stretches Si–O symmetrically"}, {"frequency_cm-1": 870, "symmetry": "B (∥ c)", "relative_intensity": 49, "raman_active": true, "kinetic_energy": "O 60%, Si 40%", "motion": "stretches Si–O antisymmetrically"}, {"frequency_cm-1": 885, "symmetry": "E (⊥ c)", "relative_intensity": 100, "raman_active": true, "kinetic_energy": "O 60%, Si 39%", "motion": "stretches Si–O antisymmetrically"}]}, "ground_state": {"method": "r²SCAN", "program": "dft", "energy_above_hull_meV_per_atom": 14, "magnetic_order": "none"}, "notes_on_the_results": {"notes": ["The Born charges, as means over directions and each element's atoms, are 1.32 for Ag, 2.22 for Zn, 3.12 for Si and −1.99 for O. A line's dipole needn't follow from the mean Born charges, since their principal values run from −2.58 to −1.60 for O."]}, "run_times": {"this_property": ["r²SCAN DFPT Γ-point phonons, permittivity and Born charges with their ground state (8 atoms, 245 k-points, further k-points of its own for the field's response): 46 s on 16 vCPUs (AMD EPYC)."]}}